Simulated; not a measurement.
{"material": "amorphous SiO₂/largely crystalline HfO₂ with an oxide layer of 75% Ga and 25% Al", "family": "dipole layers between amorphous silica and largely crystalline hafnia", "design": {"dopant": "Al", "codopant": "Ga", "share": 75}, "added_cations_1e14_per_cm2": {"Al": 1.81, "Ga": 5.44}, "method": "Learned potentials made this structure. NEP89 quenched the two films, and PET-MAD relaxed them, and then, with every mass set to 25 u, melted the middle of the stack at 5000 K, held it at 3200 K for 4.5 ps, cooled it to 1400 K in 9 ps and then to 100 K, and relaxed it. r²SCAN at 500 eV (PAW, Γ point, dipole correction) then relaxed it for up to 12 steps, towards 0.12 eV/Å. Atoms tagged 0 stayed where the potentials put them, and those tagged 2 moved as one body. The undoped stacks' and crystalline oxides' values were calculated beforehand in the DFT code, with the same PAW files. A threshold shift is the vacuum step of a blank, which is the same stack with a layer of HfO₂, less this stack's.", "check_against_measurements": "This method missed its check: for six elements, differences between mean shifts were 0.32 V off, where 0.25 was allowed and predicting no change gives 0.44. That supports a large change's direction, and not its size. The other quantities are unchecked. Measured with Al alone, in other stacks: +40 mV for each 10¹⁴/cm² (Suarez-Segovia et al., IEEE Electron Device Letters), and +0.12 V for 0.56 nm of its oxide (Zheng et al., IEEE Transactions on Electron Devices, 2022). No measured shift was compared for Ga.", "limits": "There is no silicon channel, gate metal or fixed charge, and the layer was put at the interface by hand. The potentials have no explicit long-range electrostatics. PET-MAD's energies favour large dipoles more than r²SCAN's do, so it probably exaggerates differences between layers. The slab's free faces can set its gap. The melt's height is fixed by an assumed volume for each oxide, which the added thickness mostly repeats.", "note": "This is one small glass. Its step scatters from glass to glass by 0.6 to 1.2 V, depending on the layer, so only the mean of many is a prediction. A state's shares are as the DFT code divides it among the atoms, and another division would give other shares.", "zero_of_the_shifts": "The blank only adds HfO₂ to HfO₂, which should shift nothing, yet its vacuum step lies 0.26 ± 0.05 V from that of the stack with no layer, for an unknown cause. So the zero of these shifts is unsure by about that much, and those from the blank were mostly more negative than the measured ones.", "threshold_shift_of_all_cells_V": {"mean": 0.098, "standard_error": 0.073, "cells": 128, "mean_from_the_stack_with_no_layer": 0.363}, "r2SCAN": {"vacuum_step_hafnia_less_silica_eV": -0.551, "slab_gap_eV": 3.834, "highest_filled_state_shares": {"Si": 0.0, "O": 0.95, "Hf": 0.05, "Ga": 0.0, "Al": 0.0}, "lowest_empty_state_shares": {"Si": 0.03, "O": 0.55, "Hf": 0.27, "Ga": 0.13, "Al": 0.02}, "threshold_shift_V": -1.47, "largest_force_left_eV_per_angstrom": 0.101, "dopants": {"Al": {"effective_coordination_number": 4.42, "oxygen_bond_angstrom": 1.805, "share_of_its_oxygens_on_Si": 0.25, "share_of_its_oxygens_on_Hf": 0.38}, "Ga": {"effective_coordination_number": 3.99, "oxygen_bond_angstrom": 1.86, "share_of_its_oxygens_on_Si": 0.29, "share_of_its_oxygens_on_Hf": 0.57}}, "Si_O_Si_bridges": 43, "oxygens_on_one_Si": 11, "O_O_bonds": 0}, "structure_from_the_learned_potentials": {"cell_angstrom": [10.5, 10.5, 29.0], "elements": "Si O O Si O O Si O O O O O O O O O O O Si Si O Si O O O O Si Si O O Si O O Si Si O Si O Si Si O O O O Si Si O O O O O O O Si Si O O O Si Si Si O O Si O O O Si O O O Si O Hf Hf O Hf O O O Hf O O Hf O O O O O O Hf Hf Hf O O O O Hf O Hf Hf O O Hf Hf O O Hf O Hf Hf O Hf O Hf O Hf O O O O O Hf O O Hf O O O Hf O O O O O O O O O O O Hf O Hf O Ga O O O Ga O Ga Al Ga Al O O Ga O O O O Ga O", "tags": "11011001011100100110111101100100010001010000011110010010001101101000101011122212211221222112121122221112122112222112111122112212112121122122111211111111111111111111", "positions_angstrom": [[6.386, 9.202, 12.123], [3.277, 6.544, 10.114], [6.627, 9.704, 5.624], [9.887, 2.816, 12.416], [9.144, 6.294, 11.836], [6.718, 4.893, 7.818], [4.509, 2.993, 8.531], [5.896, 2.903, 9.37], [7.6, 8.615, 7.916], [0.201, 1.593, 13.089], [6.863, 5.396, 12.671], [6.448, 9.35, 10.482], [5.556, 5.339, 5.481], [1.045, 4.351, 6.141], [3.71, 9.936, 10.13], [8.348, 3.036, 8.481], [1.243, 9.675, 5.755], [7.447, 4.59, 10.514], [2.739, 6.3, 11.648], [0.204, 8.68, 6.531], [4.917, 9.371, 12.875], [9.16, 7.413, 18.611], [7.733, 5.969, 15.165], [3.002, 7.717, 12.39], [4.457, 6.346, 7.6], [8.321, 2.561, 12.601], [3.33, 9.092, 13.057], [7.862, 9.688, 6.701], [9.864, 2.401, 6.444], [1.143, 6.095, 11.757], [4.021, 10.445, 8.641], [7.293, 3.114, 6.033], [2.915, 6.08, 5.508], [0.562, 2.129, 9.722], [3.371, 5.82, 8.663], [4.822, 3.277, 6.951], [7.117, 3.914, 9.062], [10.256, 0.822, 9.168], [1.555, 5.878, 6.397], [7.592, 6.215, 11.415], [3.652, 4.265, 9.08], [3.831, 10.454, 5.52], [1.917, 5.953, 7.978], [3.85, 1.557, 8.73], [6.113, 4.17, 6.479], [2.306, 10.489, 10.759], [7.399, 7.002, 9.986], [10.32, 4.224, 13.1], [7.449, 10.163, 12.842], [1.891, 1.73, 6.373], [5.171, 9.845, 7.659], [1.9, 1.505, 10.428], [8.015, 0.734, 7.189], [0.844, 2.901, 6.878], [10.397, 5.818, 12.756], [9.223, 9.119, 6.023], [2.683, 10.059, 7.805], [0.941, 3.118, 8.491], [10.366, 9.723, 9.461], [7.575, 8.551, 9.558], [2.395, 0.167, 6.318], [3.486, 5.148, 12.446], [5.714, 9.23, 17.795], [8.362, 2.306, 7.01], [1.069, 9.495, 10.521], [4.749, 7.971, 5.601], [0.517, 7.113, 6.14], [4.431, 6.442, 5.986], [8.994, 9.156, 10.057], [0.293, 8.938, 8.138], [10.26, 2.945, 10.831], [5.069, 9.499, 6.06], [0.478, 9.537, 17.473], [6.387, 2.087, 19.414], [4.213, 3.994, 13.877], [3.736, 9.106, 21.7], [4.854, 7.358, 21.989], [6.219, 0.355, 23.461], [2.353, 0.704, 19.24], [3.735, 5.612, 21.7], [4.852, 0.357, 21.986], [7.679, 2.169, 17.467], [4.919, 5.562, 17.604], [7.517, 9.1, 23.089], [3.736, 2.109, 21.698], [9.661, 6.485, 17.42], [8.987, 5.604, 21.701], [6.263, 2.101, 21.503], [8.661, 0.351, 23.511], [5.691, 3.499, 15.476], [8.935, 3.767, 18.14], [2.269, 9.105, 23.093], [1.008, 2.274, 19.383], [3.412, 3.859, 23.512], [7.594, 3.696, 19.675], [5.065, 3.812, 19.85], [8.661, 3.849, 23.51], [4.851, 3.86, 21.986], [8.666, 7.353, 23.517], [7.514, 2.1, 23.087], [1.788, 1.025, 14.052], [2.421, 9.323, 14.418], [2.788, 8.79, 18.448], [2.266, 2.107, 23.088], [2.058, 8.761, 16.481], [0.97, 3.858, 23.462], [8.988, 9.1, 21.7], [1.133, 9.362, 19.432], [6.482, 8.408, 14.999], [10.105, 7.352, 21.992], [10.101, 3.852, 21.987], [1.017, 9.096, 21.509], [7.516, 5.602, 23.089], [5.15, 0.242, 19.938], [6.733, 8.874, 19.457], [3.418, 7.36, 23.519], [4.017, 0.029, 18.343], [1.977, 3.629, 18.101], [2.635, 10.413, 12.339], [10.336, 0.398, 19.8], [6.265, 9.099, 21.505], [6.224, 7.353, 23.463], [3.02, 5.211, 17.269], [3.794, 9.84, 16.362], [6.22, 3.856, 23.461], [2.266, 5.608, 23.092], [10.086, 4.175, 16.306], [1.013, 2.101, 21.504], [2.137, 6.851, 16.682], [9.055, 0.327, 17.754], [6.264, 5.603, 21.504], [10.218, 3.791, 19.78], [1.014, 5.601, 21.507], [7.821, 6.946, 19.447], [7.351, 4.968, 17.599], [3.412, 0.359, 23.511], [8.986, 2.1, 21.697], [8.812, 10.46, 15.847], [0.975, 7.352, 23.468], [0.97, 0.357, 23.462], [10.2, 2.059, 17.864], [6.209, 5.446, 19.346], [5.342, 7.327, 19.86], [10.102, 0.352, 21.987], [6.115, 0.431, 15.432], [6.228, 5.175, 16.134], [8.502, 8.856, 18.205], [3.029, 2.387, 13.776], [6.849, 7.636, 12.418], [9.511, 5.858, 15.657], [1.426, 1.468, 15.908], [7.591, 10.049, 14.62], [6.565, 6.754, 14.038], [6.161, 2.003, 16.329], [5.482, 9.388, 16.06], [5.039, 1.728, 17.804], [10.374, 7.696, 19.684], [6.936, 3.588, 12.204], [7.589, 0.384, 19.274], [2.697, 4.246, 15.626], [5.353, 3.006, 12.65], [5.143, 5.894, 14.724], [1.186, 3.207, 16.322], [10.423, 6.541, 14.217]]}, "structure_after_r2SCAN": {"cell_angstrom": [10.5, 10.5, 29.0], "elements": "Si O O Si O O Si O O O O O O O O O O O Si Si O Si O O O O Si Si O O Si O O Si Si O Si O Si Si O O O O Si Si O O O O O O O Si Si O O O Si Si Si O O Si O O O Si O O O Si O Hf Hf O Hf O O O Hf O O Hf O O O O O O Hf Hf Hf O O O O Hf O Hf Hf O O Hf Hf O O Hf O Hf Hf O Hf O Hf O Hf O O O O O Hf O O Hf O O O Hf O O O O O O O O O O O Hf O Hf O Ga O O O Ga O Ga Al Ga Al O O Ga O O O O Ga O", "tags": "11011001011100100110111101100100010001010000011110010010001101101000101011122212211221222112121122221112122112222112111122112212112121122122111211111111111111111111", "positions_angstrom": [[6.611, 9.222, 12.126], [3.387, 6.59, 10.081], [6.627, 9.704, 5.624], [10.045, 2.843, 12.467], [9.331, 6.297, 11.772], [6.718, 4.893, 7.818], [4.509, 2.993, 8.531], [5.894, 2.913, 9.368], [7.6, 8.615, 7.916], [0.378, 1.634, 13.139], [7.082, 5.408, 12.692], [6.545, 9.346, 10.484], [5.556, 5.339, 5.481], [1.045, 4.351, 6.141], [3.746, 9.912, 10.116], [8.348, 3.036, 8.481], [1.243, 9.675, 5.755], [7.521, 4.575, 10.506], [2.943, 6.383, 11.644], [0.204, 8.68, 6.531], [5.159, 9.448, 12.886], [9.64, 7.412, 18.576], [8.064, 5.975, 15.136], [3.213, 7.828, 12.327], [4.457, 6.346, 7.6], [8.49, 2.611, 12.744], [3.574, 9.169, 13.046], [7.862, 9.688, 6.701], [9.864, 2.401, 6.444], [1.356, 6.139, 11.748], [4.021, 10.445, 8.641], [7.293, 3.114, 6.033], [2.915, 6.08, 5.508], [0.603, 2.122, 9.731], [3.371, 5.82, 8.663], [4.822, 3.277, 6.951], [7.117, 3.914, 9.062], [10.304, 0.816, 9.164], [1.555, 5.878, 6.397], [7.756, 6.217, 11.404], [3.652, 4.265, 9.08], [3.831, 10.454, 5.52], [1.917, 5.953, 7.978], [3.85, 1.557, 8.73], [6.113, 4.17, 6.479], [2.371, 10.494, 10.779], [7.507, 6.982, 9.972], [10.528, 4.268, 13.062], [7.737, 10.162, 12.767], [1.891, 1.73, 6.373], [5.171, 9.845, 7.659], [1.944, 1.501, 10.434], [8.015, 0.734, 7.189], [0.844, 2.901, 6.878], [10.59, 5.856, 12.712], [9.223, 9.119, 6.023], [2.683, 10.059, 7.805], [0.941, 3.118, 8.491], [10.424, 9.723, 9.477], [7.642, 8.537, 9.551], [2.395, 0.167, 6.318], [3.767, 5.288, 12.446], [6.198, 9.246, 17.748], [8.362, 2.306, 7.01], [1.12, 9.51, 10.554], [4.749, 7.971, 5.601], [0.517, 7.113, 6.14], [4.431, 6.442, 5.986], [9.057, 9.141, 10.058], [0.293, 8.938, 8.138], [10.299, 2.914, 10.853], [5.069, 9.499, 6.06], [0.938, 9.584, 17.447], [6.882, 2.093, 19.37], [4.476, 4.093, 13.862], [4.271, 9.105, 21.665], [5.388, 7.357, 21.954], [6.753, 0.354, 23.426], [2.845, 0.728, 19.193], [4.27, 5.61, 21.666], [5.386, 0.356, 21.951], [8.137, 2.195, 17.397], [5.319, 5.561, 17.608], [8.052, 9.099, 23.055], [4.271, 2.108, 21.664], [10.094, 6.451, 17.387], [9.521, 5.603, 21.666], [6.798, 2.1, 21.468], [9.196, 0.35, 23.477], [6.048, 3.529, 15.415], [9.397, 3.781, 18.106], [2.803, 9.104, 23.059], [1.47, 2.266, 19.352], [3.947, 3.858, 23.478], [8.089, 3.698, 19.643], [5.568, 3.81, 19.817], [9.196, 3.848, 23.476], [5.386, 3.859, 21.952], [9.201, 7.352, 23.483], [8.048, 2.099, 23.052], [2.046, 1.14, 14.005], [2.732, 9.405, 14.428], [3.263, 8.814, 18.41], [2.8, 2.106, 23.054], [2.515, 8.809, 16.456], [1.504, 3.856, 23.428], [9.523, 9.099, 21.665], [1.619, 9.38, 19.402], [6.901, 8.453, 14.942], [10.64, 7.351, 21.957], [10.636, 3.851, 21.952], [1.552, 9.095, 21.475], [8.051, 5.6, 23.055], [5.664, 0.23, 19.893], [7.224, 8.888, 19.41], [3.952, 7.358, 23.485], [4.504, 0.05, 18.309], [2.392, 3.665, 18.058], [2.82, 10.468, 12.33], [10.84, 0.414, 19.779], [6.799, 9.098, 21.471], [6.759, 7.352, 23.428], [3.422, 5.26, 17.257], [4.258, 9.88, 16.313], [6.754, 3.854, 23.426], [2.8, 5.607, 23.058], [10.477, 4.174, 16.228], [1.548, 2.1, 21.47], [2.581, 6.896, 16.6], [9.53, 0.325, 17.664], [6.799, 5.602, 21.47], [10.704, 3.787, 19.748], [1.549, 5.6, 21.472], [8.311, 6.949, 19.42], [7.77, 4.956, 17.555], [3.947, 0.358, 23.476], [9.52, 2.099, 21.662], [9.272, 10.459, 15.747], [1.509, 7.351, 23.433], [1.505, 0.356, 23.427], [10.648, 2.07, 17.828], [6.683, 5.457, 19.314], [5.837, 7.34, 19.818], [10.637, 0.35, 21.953], [6.582, 0.477, 15.403], [6.586, 5.183, 16.126], [8.99, 8.853, 18.151], [3.14, 2.596, 13.64], [7.054, 7.647, 12.401], [9.842, 5.854, 15.624], [1.861, 1.512, 15.89], [8.012, 10.099, 14.538], [6.874, 6.79, 14.054], [6.606, 2.064, 16.284], [5.938, 9.436, 16.025], [5.512, 1.746, 17.772], [10.873, 7.695, 19.623], [7.114, 3.597, 12.224], [8.097, 0.398, 19.203], [3.108, 4.286, 15.615], [5.527, 3.006, 12.634], [5.448, 5.968, 14.764], [1.593, 3.245, 16.303], [10.656, 6.593, 14.156]]}, "run_times": ["melt and quench of 2 cells with the learned potential PET-MAD, 64 runs (164 atoms): 2,758 to 4,999 s each on 4 vCPUs (AMD EPYC, Intel Xeon).", "r²SCAN relaxation, 128 runs (164 atoms): 114 to 558 s each on 16 vCPUs (AMD EPYC, Intel Xeon).", "HSE06 single point, 4 runs (164 atoms): 427 to 525 s each on 16 vCPUs (AMD EPYC)."]}